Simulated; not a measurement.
{"step": "CH2C(C)CH* → CH2CC* + CH*", "covered_by": "CN*, 4 in the cell, or 3.9 a nm²", "face": "Ru(0001)", "about": "Part of a network of reactions for the thermal atomic layer deposition of Ru on itself. The slab was cut from the crystal at rev-vdW-DF2's lattice (a = 2.711, c = 4.276 Å), and is 6.4 Å thick, with its lowest 50% of atoms held. In rev-vdW-DF2's tests of this slab with Cl, CO and an adatom, a finer k-mesh than the energies' moved an energy of adsorption by up to 0.01 eV (0.5%), a wider cell (where the site was the same) by 0.01 eV (0.6%), and more held layers by 0.07 eV (3.3%), where the percentages are of those energies' mean size.", "method": "Plane-wave PAW DFT in our DFT code. rev-vdW-DF2 made the structures and vibrations, from starts that learned potentials proposed, and r²SCAN+rVV10, optB88-vdW and RPBE are single points on those structures. optB88-vdW is close kin to rev-vdW-DF2, so their agreement shows little. RPBE has no dispersion, so it binds large fragments too weakly, to the slab and to each other. A star marks what is adsorbed. Energies are electronic, with no zero-point energy unless they say so. PET-MAD ran with D3 dispersion. The slab is Ru64, with its lowest 32 atoms held, in a cell of 1.02 nm² by 22.5 Å, with a dipole correction. Its k-mesh is 2×2 shifted for structures and 3×3 shifted for energies, which are extrapolated from a Gaussian smearing of 0.2 eV. Each energy had a search for lower electronic states. rev-vdW-DF2's also tested for a magnet, and the other methods have spin only where it found one. In a bond or a structure the slab's atoms are marked (s) and the layer's (l), and z is from the slab's highest atom under the layer alone. Atoms count as bonded within 1.22 times the sum of their covalent radii plus 0.1 Å, and hollows of different stacking aren't told apart. Wavenumbers are with the slab held still, so by the reduced mass the stretch of a bond to one of its atoms is too low, by up to about half where that atom is much the lighter. The layer is held still too, so the stretch of a heavy atom's bond to one of its light atoms can be several times too low. The layer's copies are spectators, and whatever the equation names is added to them. Every structure has that same count, which stay whole on the slab but are arranged anew, and its energy is taken against the layer alone, as its own search arranged it, which needn't be the lowest way. What is added can squeeze the spectators into the rest of a small cell, which can cost more than on a wide face at this coverage. Only a metal atom that is added, bare or in a complex, may bond to spectators, and not if one of its ligands is their like. Any other bond to one counts as another species, and so as another step. Whether such a layer would form, or last at a process's temperature, isn't tested here. Each reactant and product is at its lowest found, in a cell of its own with the whole layer.", "the_layer_alone_in_rev-vdW-DF2": {"copies_by_their_bonds": {"C to 3 Ru; N to 2 Ru": 4}}, "search": "The learned potential PET-MAD began 18 scans and 40 guesses with the bonds half made, tried tops in 64 further arrangements of the spectators, and refined the lowest. DFT tried 3 of its lowest paths, and a lower one may exist. Moves between sites, of the spectators too, are taken to be faster than the step.", "known_errors": ["Against 15 barriers of small molecules on Ru, Rh, Ir and NiAl, derived from measurements (three are those of functionals that match molecular beams, one of them RPBE), the mean absolute error was 0.41 eV (46% of the mean size) in rev-vdW-DF2, 0.50 (55%) in r²SCAN+rVV10, 0.35 (39%) in optB88-vdW and 0.16 (18%) in RPBE. On average rev-vdW-DF2 put the 7 from the gas 0.56 eV (77%) too low, the 5 splittings on the surface 0.29 eV (31%) too low and the 3 recombinations 0.28 eV (22%) too high. In rev-vdW-DF2, 29 differences between them of over 0.2 eV (0.87 on average) were 58% off, and 86% had the right sign. So rev-vdW-DF2 missed our pass mark (0.2 eV and 25%, with differences under 50% off and 85% right in sign). RPBE met it. Trends between faces are barely tested. No measured case had a halogen, a precursor or a large ligand, or was on Mo or a silicide.", "That check is of clean faces. Among spectators only two values were checked, water's binding among O on Ru and CO's barrier to burning among O on Rh (with 0.44 of a layer, against the measured 0.5), and the mean absolute error was 0.18 eV (20% of the mean size) in rev-vdW-DF2, 0.33 (37%) in r²SCAN+rVV10, 0.18 (21%) in optB88-vdW and 0.27 (30%) in RPBE. These are too few for a pass.", "A lower arrangement may exist. A fragment that is no step's reactant has seldom had such a start.", "Of 161 random states and tops on covered faces, a search twice as long from another seed found one lower by over 0.1 eV for 29 (18%), by 1.12 eV at most, and only a higher one for 25. It found one for 1 of the 2 that had none.", "In 14 random cases with no spin in the narrower cells, VASP's r²SCAN+rVV10 gave the saddles' heights over their two ends within 0.008 eV of this program's on average (1.0% of their mean size), and 0.04 eV at worst."], "outcome": "The top is a saddle that was converged on DFT's forces, with a negative curvature along its mode. DFT relaxations from its two sides gave the structures before and after it. Those could stop at 0.05 eV/Å, so either may be a shelf and no true minimum.", "top_above_the_reactants_eV": {"covered": {"rev-vdW-DF2": 0.72, "r²SCAN+rVV10": 0.75, "optB88-vdW": 0.71, "RPBE": 0.54, "range": "0.21 eV, 31% of their mean size (0.04 eV without RPBE)"}, "clean": {"rev-vdW-DF2": 0.8, "r²SCAN+rVV10": 0.85, "optB88-vdW": 0.77, "RPBE": 0.66}}, "top_above_the_products_eV": {"covered": {"rev-vdW-DF2": 1.07, "r²SCAN+rVV10": 1.22, "optB88-vdW": 1.01, "RPBE": 0.84, "range": "0.38 eV, 37% of their mean size (0.21 eV without RPBE)"}, "clean": {"rev-vdW-DF2": 1.29, "r²SCAN+rVV10": 1.46, "optB88-vdW": 1.25, "RPBE": 1.15}}, "reaction_energy_eV": {"covered": {"rev-vdW-DF2": -0.35, "r²SCAN+rVV10": -0.47, "optB88-vdW": -0.31, "RPBE": -0.31, "range": "0.16 eV, 44% of their mean size (0.16 eV without RPBE)", "signs": "agree"}, "clean": {"rev-vdW-DF2": -0.5, "r²SCAN+rVV10": -0.6, "optB88-vdW": -0.48, "RPBE": -0.49}}, "rise_of_the_top_from_the_clean_face_eV": {"rev-vdW-DF2": 0.49, "r²SCAN+rVV10": 0.58, "optB88-vdW": 0.4, "RPBE": 0.54, "range": "0.18 eV, 36% of their mean size (0.18 eV without RPBE)", "signs": "agree"}, "rates": {"about": "By transition-state theory, at kT/h over the highest in free energy of the top and the two sides, with no tunnelling, diffusion or count of equivalent paths. Where two fragments meet, a constant is per site, and is to be multiplied by both coverages. The adsorbate's atoms vibrate harmonically on a rigid slab, with imaginary modes and those under 50 cm⁻¹ raised to that, which understates the entropy of what is loosely bound. They leave out the layer's own vibrations and the entropy of its arrangements.", "°C": [200, 300, 400], "forward": {"rev-vdW-DF2_zero_point_change_to_the_top_eV": -0.07, "rev-vdW-DF2_prefactor_over_the_top_at_300_°C_per_s": "2.1e+13", "log10_rate_constant_per_s": {"rev-vdW-DF2": [6.4, 7.7, 8.6], "r²SCAN+rVV10": [6.0, 7.3, 8.3], "optB88-vdW": [6.5, 7.8, 8.7], "RPBE": [8.3, 9.2, 9.9], "range": [2.3, 1.9, 1.6], "range_without_RPBE": [0.5, 0.5, 0.4]}}, "backward": {"rev-vdW-DF2_zero_point_change_to_the_top_eV": -0.01, "rev-vdW-DF2_prefactor_over_the_top_at_300_°C_per_s": "1.3e+13", "log10_rate_constant_per_s": {"rev-vdW-DF2": [1.8, 3.8, 5.2], "r²SCAN+rVV10": [0.2, 2.5, 4.1], "optB88-vdW": [2.4, 4.3, 5.7], "RPBE": [4.2, 5.8, 6.9], "range": [4.0, 3.3, 2.8], "range_without_RPBE": [2.2, 1.8, 1.6]}}}, "in_rev-vdW-DF2": {"apart": {"CH2C(C)CH*": "C to 3 Ru; C to 1 Ru (×2); C to 2 Ru", "CH*": "C to 3 Ru", "CH2CC*": "C to 3 Ru (×2); C to 1 Ru"}, "along_the_path": {"before": {"eV_against_the_top_on_the_structures_mesh": -0.35, "parting_C2–C3_Å": 1.5, "bonded": "C to 3 Ru (×2); C to 1 Ru"}, "top": {"eV_against_the_top_on_the_structures_mesh": 0.0, "parting_C2–C3_Å": 1.87, "bonded": "C to 3 Ru (×2); C to 1 Ru"}, "after": {"eV_against_the_top_on_the_structures_mesh": -0.64, "parting_C2–C3_Å": 2.76, "bonded": "C to 3 Ru (×2); C to 1 Ru"}}, "at_the_top": {"bonds_to_the_slab_Å": {"C1–Ru(s)": [1.99, 2.0, 2.09], "C2–Ru(s)": [2.2], "C3–Ru(s)": [2.04, 2.07, 2.1]}, "own_bonds_Å": {"C1–C2": 1.42, "C2–C3": 1.87, "C3–H4": 1.1, "C2–C5": 1.34, "C5–H6": 1.09, "C5–H7": 1.09}, "bader_charge_e": -0.76, "bader_charges_e": {"C1": -0.46, "C2": -0.14, "C3": -0.47, "H4": 0.12, "C5": 0.04, "H6": 0.08, "H7": 0.07}, "work_function_eV": {"the_layer_alone": 6.03, "with_it": 5.55}, "wavenumbers_cm-1": "416i 91 186 334 349 393 416 496 547 573 615 661 858 940 997 1074 1393 1572 2982 3052 3145", "to_the_nearest_spectators_Å": ["C3–N(l) 3.05", "C1–N(l) 3.61", "C3–N(l) 3.87"], "structure_Å": "C1 0.00 0.00 1.23; C2 0.17 1.10 2.10; C3 1.31 2.40 1.37; H4 1.54 2.90 2.32; C5 -0.13 1.34 3.39; H6 -0.50 0.53 4.02; H7 -0.01 2.33 3.84; Ru(s) -1.41 -0.72 0.01; Ru(s) 1.38 -0.78 0.02; Ru(s) -0.06 1.68 0.00; Ru(s) 1.30 3.98 0.00; Ru(s) 2.74 1.65 0.13; N(l) 4.20 1.62 1.95; N(l) -0.53 -3.41 2.27; N(l) 1.18 6.23 1.92"}}, "run_times": ["a search for a fragment's layers with the learned potential PET-MAD (92 atoms): 2,597 s on 16 vCPUs (AMD EPYC).", "anneals by molecular dynamics, and relaxations with a learned potential, and not DFT (72 atoms): 76 s on one shared H100.", "relaxations with a learned potential, and not DFT (72 atoms): 1 s on one shared H100.", "rev-vdW-DF2 relaxation of a slab in our DFT code, 4 runs (72 atoms): 41 to 58 s each on 16 vCPUs (AMD EPYC).", "rev-vdW-DF2 single point on a slab in our DFT code, with a search for lower electronic states, 3 runs (72 to 79 atoms): 35 to 277 s each on 16 vCPUs (AMD EPYC, Intel Xeon).", "a search for a fragment's poses with the learned potential PET-MAD (71 atoms): 126 s on 16 vCPUs (AMD EPYC).", "a search for a step's saddles with the learned potential PET-MAD, 2 runs (71 to 79 atoms): 512 to 1,892 s each on 16 vCPUs (AMD EPYC, Intel Xeon).", "a search for a fragment's poses among spectators with the learned potential PET-MAD (79 atoms): 596 s on 16 vCPUs (Intel Xeon).", "rev-vdW-DF2 search for a saddle and its ends in our DFT code, with the learned potential PET-MAD choosing the steps (79 atoms): 925 s on 16 vCPUs (AMD EPYC).", "r²SCAN+rVV10 single point on a slab in our DFT code, with a search for lower electronic states, 2 runs (72 to 79 atoms): 113 to 270 s each on 16 vCPUs (AMD EPYC, Intel Xeon).", "optB88-vdW single point on a slab in our DFT code, with a search for lower electronic states, 2 runs (72 to 79 atoms): 57 to 60 s each on 16 vCPUs (AMD EPYC).", "RPBE single point on a slab in our DFT code, with a search for lower electronic states, 2 runs (72 to 79 atoms): 32 to 53 s each on 16 vCPUs (AMD EPYC, Intel Xeon).", "rev-vdW-DF2 force constants of an adsorbate by finite differences in our DFT code, 2 runs (79 atoms): 315 to 354 s each on 16 vCPUs (AMD EPYC, Intel Xeon)."]}